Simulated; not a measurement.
{"formula": "Ba3PtO6", "space_group": "C2/m", "property": "magnetic moments under pressure", "method": {"name": "r²SCAN, from cells of slightly less and more volume with the shape and atoms relaxed, at 0 K", "program": "dft", "known_error": "In our tests of r²SCAN on three strongly magnetic metals, the net moment's fall with pressure was within 12% of the measured one in two of them, but three times too small in YFe₂, and in 29 crystals whose d ln m/d ln V was 1 or more, another meta-GGA found no magnetic order in half, and typically differed by a factor of two in the rest."}, "notes": ["The remaining notes are on the crystal's structure and ground state.", "The ground state's two gaps alone don't show whether spin–orbit coupling has inverted the bands.", "Without a U, r²SCAN can turn an insulating oxide or halide with moments into a metal.", "The magnetic orders were compared without spin–orbit coupling, which is strong on Pt, and can change which is lowest.", "r²SCAN can give a metal moments that are too large, or that the real one lacks, and can choose the wrong order."], "caution": "Some of these results are doubtful; see the notes after them.", "values": {"log_moment_slope_with_log_volume": 0.04, "hydrostatic_bulk_modulus_GPa": 94.2}, "structure": {"cell": {"a": 10.468, "b": 6.074, "c": 6.35, "beta": 123.38}, "sites": [["Ba", "2a", 0, 0, 0], ["Ba", "4i", 0.2395, 0, 0.7247], ["Pt", "2d", 0, 0.5, 0.5], ["O", "4i", 0.2915, 0, 0.2058], ["O", "8j", 0.0535, 0.2724, 0.3421]], "relaxed_in": "r²SCAN", "starting_structure": "a calculated one from the Alexandria database"}, "ground_state": {"method": "r²SCAN", "program": "dft", "energy_above_hull_meV_per_atom": 61, "magnetic_order": "ferromagnetic"}, "notes_on_the_results": {"notes": ["With 2% less and more volume (steps of 0.02 in ln V), and the shape and atoms relaxed, in the same magnetic order, the pressure changes by +1.99 and −1.78 GPa, which is a bulk modulus of 94.2 GPa. Each 1% of volume changes a by 0.27%, b by 0.37% and c by 0.26%, and the angles too.", "The integral of the spin density's size, which is 0.21 μB per atom, changes by −0.08% when squeezed and by +0.08% when stretched, so d ln m/d ln V is 0.04. The net moment doesn't change.", "In this method a strain lowers the structure's energy, so it is mechanically unstable, and these results are for it with its symmetry kept.", "Spin–orbit coupling may invert the bands, and these values, which leave it out, could then be far off.", "The remaining notes are on the crystal's structure and ground state.", "The crystal's relaxation began in space group P2_1/c with 20 atoms in the primitive cell, and ended within 0.03 Å of the higher symmetry of space group C2/m.", "By the formula's charges, its Pt has four 5d electrons, and in an octahedron spin–orbit coupling usually leaves such an ion with no moment (J = 0). So the real crystal may well have no moments on Pt, and no order of them. In our tests K₂OsBr₆ and Ba₂YIrO₆ kept their moments even with the coupling, though both are really non-magnetic (Warzanowski et al., doi:10.1103/PhysRevB.108.125120, 2023; and Hammerath et al., arXiv:1707.06027, 2017)."]}, "run_times": {"this_property": ["r²SCAN relaxation in a fixed cell, 9 runs (20 atoms, 280 k-points, spin-polarised): from 53 s (2 steps) to 1.7 min (4 steps) on 16 vCPUs (AMD EPYC), summing to 11 min."]}}